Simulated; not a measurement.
{"formula": "K3YPu2Te6", "space_group": "C2/m", "property": "effective masses", "method": {"name": "r²SCAN+rVV10 without spin–orbit coupling or phonons, as the bare bands' conductivity masses, averaged over each edge's carriers at 300 K", "program": "The DFT code and BoltzTraP2 26.3.1"}, "notes": ["A carrier's mass is the harmonic mean over directions.", "The distance to the next band is the least at one k-point, among the states within 0.1 eV of the edge.", "The moments are held in their order, which a real crystal may have lost at 300 K. Another order, even of nearly the same energy, can halve or double a heavy mass.", "Values are capped at 50 mₑ. A heavier mass is only rough, and the interpolation's noise can make it far too light.", "The magnetic cell is 4 times as large as the crystal's primitive cell. That folds the bands, so the next band can be the same one, brought from another wavevector.", "In reality an actinide's 5f bands are much changed by spin–orbit coupling and by correlation, which are left out, so the figures for any edge that is made of them are only a rough guide.", "The remaining notes are on the crystal's structure and ground state.", "A partly filled 5f shell has several states in r²SCAN, and a calculation can end in one that is up to 0.1 eV per atom above the lowest, with another gap and another ranking of the magnetic orders.", "Spin–orbit coupling, which is left out, splits the 5f bands of plutonium, and may change the band gap markedly.", "With moments on an open 5f shell, the gap in r²SCAN+rVV10 was typically one to two thirds of HSE06's in our tests, both without spin–orbit coupling, which may narrow them.", "r²SCAN+rVV10 can choose the wrong magnetic order, or give one to a crystal that really has none."], "caution": "Some of these results are doubtful; see the notes after them.", "structure": {"cell": {"a": 7.874, "b": 13.635, "c": 8.472, "beta": 108.01}, "sites": [["K", "2a", 0, 0, 0], ["K", "4g", 0, 0.3317, 0], ["Y", "2d", 0, 0.5, 0.5], ["Pu", "4h", 0, 0.1664, 0.5], ["Te", "4i", 0.2432, 0, 0.7139], ["Te", "8j", 0.2353, 0.3358, 0.7134]], "relaxed_in": "r²SCAN+rVV10", "starting_structure": "a calculated one from the Alexandria database"}, "values": {"electron_mass_mₑ": 18, "electron_masses_by_direction_mₑ": {"along a": 9.2, "along b": 18, "normal to the ab plane": "over 50"}, "electron_density_of_states_mass_mₑ": 13, "effective_density_of_conduction_states_at_300_K_per_cm3": 1.1e+21, "distance_to_the_next_conduction_band_of_its_spin_eV": 0.0, "hole_mass_mₑ": "over 50", "hole_masses_by_direction_mₑ": {"along b": 24, "along a": "over 50", "normal to the ab plane": "over 50"}, "hole_density_of_states_mass_mₑ": 10, "effective_density_of_valence_states_at_300_K_per_cm3": 8.3e+20, "distance_to_the_next_valence_band_of_its_spin_eV": 0.0}, "ground_state": {"method": "r²SCAN+rVV10", "program": "dft", "energy_above_hull_meV_per_atom": 0, "magnetic_order": "antiferromagnetic"}, "notes_on_the_results": {"notes": ["Electrons: 9.23 mₑ along a, 18.4 along b and over 140 normal to the ab plane, with a harmonic mean of 17.7. Their density-of-states mass, with all bands and valleys, is 12.5 mₑ. At the edge's own wavevector, the next band of its spin lies 0.01 eV higher. Among the states within 0.1 eV of the edge, that vertical distance falls to zero.", "Holes: 23.7 mₑ along b, 64 along a and 670 normal to the ab plane, with a harmonic mean of 51. Their density-of-states mass, with all bands and valleys, is 10.3 mₑ. At the edge's own wavevector, the next band of its spin lies 0.02 eV lower. Among the states within 0.1 eV of the edge, that vertical distance falls to zero.", "The gap of these bands, 0.89 eV, is well under HSE06's, 2.06, so their edges may be other states than the real ones, or have other shapes.", "A check of the slopes at some points suggests that the interpolation makes the electrons about 9% too heavy.", "The remaining notes are on the crystal's structure and ground state.", "The ground state's moments on plutonium are the spins alone, without the orbital moments that spin–orbit coupling brings. The real moments on plutonium, and their order, may be quite different, or they may vanish."], "on_the_method": {"known_error": "We have no test on magnets or on bands as narrow as its electrons' and holes', whose masses depend strongly on the functional, and whose real carriers often hop as small polarons."}}, "run_times": {"this_property": ["r²SCAN+rVV10 single point with band energies, 7 runs (48 atoms, 36 k-points, spin-polarised): from 18 min (bands at 17 k-points) to 63 min (bands at 160 k-points) on 16 vCPUs, summing to 4.4 h.", "BoltzTraP2, band interpolation and Boltzmann transport (48 atoms, 46 bands, 93 irreducible k-points): 5 s on 4 vCPUs (Intel Xeon).", "Together these used 71 vCPU-hours."]}}